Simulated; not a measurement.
{"formula": "Fe10O9F11", "space_group": "P1", "property": "effective masses", "method": {"name": "r²SCAN+U without spin–orbit coupling or phonons, as the bare bands' conductivity masses, averaged over each edge's carriers at 300 K", "program": "The DFT code and BoltzTraP2 26.3.1"}, "notes": ["A carrier's mass is the harmonic mean over directions.", "The distance to the next band is the least at one k-point, among the states within 0.1 eV of the edge.", "A density-of-states mass is that of one band with both spins which would hold as many carriers.", "The moments are held in their order, which a real crystal may have lost at 300 K. Another order, even of nearly the same energy, can halve or double a heavy mass.", "Values are capped at 50 mₑ. A heavier mass is only rough, and the interpolation's noise can make it far too light.", "These masses can depend strongly on the U, and with the same U two codes differed by a quarter in one of our tests. Real carriers in such a crystal may hop as small polarons, which are left out.", "Coordinates of k are in the reciprocal axes of the conventional cell.", "The remaining notes are on the crystal's structure and ground state.", "In our tests on five chlorides and bromides, the gap in r²SCAN with a U was up to 1.5 eV too narrow. We have tested no fluoride, whose gap may be several eV too narrow.", "r²SCAN+U can choose the wrong magnetic order, or give one to a crystal that really has none."], "caution": "Some of these results are doubtful; see the notes after them.", "values": {"electron_mass_mₑ": "over 50", "electron_masses_by_direction_mₑ": {"at 4° from b": "over 50", "at 4° from the normal to the bc plane": "over 50", "along c": "over 50"}, "electron_density_of_states_mass_mₑ": 17, "effective_density_of_conduction_states_at_300_K_per_cm3": 1.7e+21, "conduction_bottom_at": "zone-boundary point k = (0, 0, 0.5)", "distance_to_the_next_conduction_band_of_its_spin_eV": 0.02, "distance_to_the_conduction_bottom_of_the_other_spin_eV": 0.05, "hole_mass_mₑ": "over 50", "hole_masses_by_direction_mₑ": {"at 21° from a": "over 50", "at 21° from the normal to the ac plane": "over 50", "along c": "over 50"}, "hole_density_of_states_mass_mₑ": 15, "effective_density_of_valence_states_at_300_K_per_cm3": 1.4e+21, "valence_top_at": "zone-boundary point k = (−0.5, 0.5, 0.5)", "distance_to_the_next_valence_band_of_its_spin_eV": 1.23, "distance_to_the_valence_top_of_the_other_spin_eV": 0.89}, "structure": {"cell": {"a": 4.664, "b": 4.687, "c": 15.292, "alpha": 90.35, "beta": 90.36, "gamma": 91.61}, "sites": [["Fe", "1a", 0, 0, 0], ["Fe", "1a", -0.0001, 0.0018, 0.8035], ["Fe", "1a", 0.4117, 0.5091, 0.1038], ["Fe", "1a", 0.4124, 0.502, 0.9019], ["Fe", "1a", 0.416, 0.5151, 0.7006], ["Fe", "1a", 0.4393, 0.4749, 0.31], ["Fe", "1a", 0.4655, 0.5005, 0.4948], ["Fe", "1a", 0.9204, 0.9457, 0.6096], ["Fe", "1a", 0.9484, -0.0084, 0.4024], ["Fe", "1a", 0.9899, 0.0144, 0.195], ["O", "1a", 0.1392, 0.7971, 0.7039], ["O", "1a", 0.1532, 0.81, 0.1002], ["O", "1a", 0.1547, 0.8054, 0.9017], ["O", "1a", 0.251, 0.2904, 0.4048], ["O", "1a", 0.262, 0.3104, 0.0022], ["O", "1a", 0.2621, 0.3105, 0.2024], ["O", "1a", 0.2629, 0.3083, 0.8008], ["O", "1a", 0.6304, 0.6693, 0.6036], ["O", "1a", 0.6519, 0.6863, 0.4], ["F", "1a", 0.1444, 0.7817, 0.5118], ["F", "1a", 0.1604, 0.7973, 0.293], ["F", "1a", 0.2274, 0.2798, 0.6036], ["F", "1a", 0.656, 0.7068, 0.0013], ["F", "1a", 0.6523, 0.7051, 0.803], ["F", "1a", 0.6627, 0.7065, 0.1989], ["F", "1a", 0.7399, 0.179, 0.5137], ["F", "1a", 0.7439, 0.1874, 0.705], ["F", "1a", 0.7581, 0.2051, 0.0992], ["F", "1a", 0.7545, 0.1939, 0.291], ["F", "1a", 0.76, 0.2017, 0.9016]], "relaxed_in": "r²SCAN+U (U = 2.5 eV on Fe)", "starting_structure": "a calculated one from the Materials Project"}, "ground_state": {"method": "r²SCAN+U", "program": "dft", "energy_above_hull_meV_per_atom": 23, "magnetic_order": "ferrimagnetic"}, "notes_on_the_results": {"notes": ["Electrons, whose edge lies at the zone-boundary point k = (0, 0, 0.5): 78 mₑ at 4° from b, 95 at 4° from the normal to the bc plane and 1700 along c, with a harmonic mean of 130. Their density-of-states mass, that of one band with both spins which would hold as many carriers as all their valleys do, is 16.9 mₑ. At the edge's own wavevector, the next band of its spin lies 0.05 eV higher. Among the states within 0.1 eV of the edge, that vertical distance falls to about 0.02 eV. The other spin's edge lies about 0.05 eV higher.", "Holes, whose edge lies at the zone-boundary point k = (−0.5, 0.5, 0.5): 93 mₑ at 21° from a, 120 at 21° from the normal to the ac plane and 68000 along c, with a harmonic mean of 160. Their density-of-states mass, that of one band with both spins which would hold as many carriers as all their valleys do, is 14.7 mₑ. At the edge's own wavevector, the next band of its spin lies 1.43 eV lower. Among the states within 0.1 eV of the edge, that vertical distance falls to about 1.23 eV. The other spin's edge lies about 0.89 eV lower."], "on_the_method": {"known_error": "We have no test on magnets or on bands as narrow as its electrons' and holes', whose masses depend strongly on the functional and the U, and whose real carriers often hop as small polarons."}}, "run_times": {"this_property": ["r²SCAN+U single point with band energies, 4 runs (30 atoms, 112 k-points, spin-polarised): from 2.0 min (bands at 40 k-points) to 7.0 min (bands at 320 k-points) on 16 vCPUs, summing to 16 min.", "BoltzTraP2, band interpolation and Boltzmann transport (30 atoms, 21 bands, 86 irreducible k-points): 10 s on 4 vCPUs (AMD EPYC).", "Together these used 4.2 vCPU-hours."]}}